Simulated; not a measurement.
{"formula": "LiAlSi2O6", "space_group": "C2/c", "property": "the elastic constants, and the bulk, shear and Young's moduli", "method": {"name": "small strains, starting from the crystal as relaxed in PBEsol", "program": "our DFT code", "run_in": "PBEsol", "as_run": ["Our DFT code strained the relaxed crystal, in PBEsol."], "in_general": "The cell is strained slightly along each independent direction, its atoms are relaxed, and the elastic constants are read from the stresses, in the ground state's own method and magnetic order. The moduli are Hill's means for a dense polycrystal at 0 K. They say how a perfect crystal gives at first, and nothing of when it yields or breaks. Our DFT code, VASP or ABINIT gives the forces and stresses, and our own scripts fit the constants to them. Outside our DFT code they also relax the atoms, and they correct VASP's stress for its cutoff."}, "notes": ["Our DFT code strained the relaxed crystal, in PBEsol."], "values": {"bulk_modulus_in_GPa": 138, "shear_modulus_in_GPa": 78, "Young's_modulus_in_GPa": 198}, "structure": {"cell": {"a": 9.527, "b": 8.394, "c": 5.231, "beta": 110.45}, "sites": [["Li", "4e", 0, 0.2269, 0.25], ["Al", "4e", 0, 0.5926, 0.25], ["Si", "8f", 0.2069, 0.094, 0.7432], ["O", "8f", 0.1085, 0.4166, 0.1416], ["O", "8f", 0.1357, 0.2684, 0.7017], ["O", "8f", 0.1437, 0.0174, 0.4357]], "relaxed_in": "PBEsol", "starting_structure": "a measured one from the Crystallography Open Database"}, "notes_on_the_results": {"notes": ["Elastic constants in GPa (atoms relaxed under strains of about 1%, x along a and y in the plane of a and b): C₁₁ = 211, C₁₂ = 93.2, C₁₃ = 101, C₂₂ = 214, C₂₃ = 85.8, C₃₃ = 264, C₄₄ = 94.1, C₅₅ = 95.5, C₆₆ = 79.8, C₁₅ = 29.8, C₂₅ = 2.1, C₃₅ = −12.8, C₄₆ = 1.3.", "A polycrystal, by Hill's mean: bulk modulus 138 GPa, shear modulus 78.5 GPa, Young's modulus 198 GPa, Poisson's ratio 0.26."]}, "run_times": {"this_calculation": ["Our DFT code, PBEsol relaxation in a fixed cell for the elastic constants, 9 runs (20 atoms, 96 k-points): from 8 s (3 steps) to 36 s (7 steps) on 16 vCPUs, summing to 3.1 min."]}}